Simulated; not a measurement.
{"film": "amorphous In–Ga–Zn oxide (In:Ga:Zn = 1:2:1)", "defect": "an oxygen vacancy", "series": "Oxygen vacancies in amorphous In–Ga–Zn oxide (In:Ga:Zn = 1:2:1), from site to site", "method": "Plane-wave PAW DFT in our DFT code, at the one k-point (¼, ¼, ¼) and at the film's own fixed lattice. r²SCAN found the structures, with the middle of a smooth cutoff at 330 eV in the searches and then at 540 eV. HSE06, DD-PBE0 and HISS are single points at those structures, at 510 eV. DD-PBE0 has 1/ε∞ = 0.287 of exact exchange, by the film's calculated ε∞, and HISS is a double range-separated hybrid. An even number of electrons was relaxed without spin, and then tested for a lower magnetic state in r²SCAN, but in the hybrids only at saddles with a narrow gap. \"HSE06, relaxed\" is no single point, but has each structure converged again in HSE06. At each charge DFT relaxed starting structures about the site, and for a full shell that stayed there a learned potential proposed more. The lowest form at the site was taken, which needn't be the lowest in the cell. Where hops were searched, it then settled, step by step, into any lower minimum that it reaches with its electrons kept, either over less than 0.2 eV or, if that minimum is no hop away, by a way no higher than its lowest hop. Values are for the settled form unless they say otherwise. A vacancy lies at that O site of the perfect film which is left over when all O are matched to those by the least movement, so it can move while trapped electrons stay on some of the same metals. An ionised one often settles at another site, and its main level then includes that move. Annealing, which wasn't done, would let an ionised one find lower sites and the glass close up further about it, and so raise its levels. A formation energy has the Fermi level at the conduction edge, counts O from ½O₂ and H from ½H₂ at rest, and has Kumagai and Oba's correction for a charge's images. A level (q/q′) is the Fermi level at which those charges tie. Levels are counted from the same method's conduction edge in the perfect cell, with its atoms at rest, so a negative one is in the gap and a positive one in the band. That edge is at Γ, from a 2×2×2 mesh. Electrons that spread over more than a quarter of the atoms are the band's, and give no value. Atoms' shares and charges, lengths and harmonic wavenumbers are r²SCAN's. A free energy adds the ideal gas and three modes for each atom that comes or goes, and no other change in the film's vibrations or edges. To see whether the glass itself had relaxed, each full shell's form was undone, with any missing O put back in the best of up to 25 holes. A form one hop away wasn't, and may include such a gain. It's the end of one of the lowest few hops, and others may end lower. In, Ga and Zn count as bonded to O within 2.65, 2.35 and 2.5 Å, and to H within 2.45, 2.2 and 2.25. A bond to O is broken or made if it passes that by 0.15 Å on both sides. Coordinates are in Å from the O, the vacant site, the H or the middle of two H.", "film's_making": "The film is modelled by 8 cubic, periodic and stoichiometric cells of 171 atoms, with no surface and no hydrogen of their own. A learned potential cooled each from a melt, at 10 K/ps from 1,900 to 700 K, at no pressure. r²SCAN relaxed the cells to zero pressure, though a cube keeps a shear stress of about 1 GPa, and aged them: it put a vacancy (neutral, and +2) or a proton at each O, or a hydride beside each metal atom, relaxed, undid that and relaxed again, and kept any form that was over 0.04 eV lower with no O–O or metal–metal bond. A wider search can still find lower ones. A sputtered or ALD film isn't made so, and its structure may differ.", "known_errors": "At 34 sites r²SCAN's search was repeated with twice the effort and another seed. Of their 60 forms, 49 kept their energy within 0.05 eV. Seven came out lower, by up to 0.4 eV (about 30% of r²SCAN's gap), and four higher, by up to 0.75. Forms in five compositions were relaxed again in cells eight times as large, in r²SCAN at the lower cutoff and with no new search. Some bare vacancies then gave their electrons to the band, and fell by 0.4 to 1.5 eV (30% of r²SCAN's gap or more), so the small cell can hold forms that a film wouldn't. They were all three neutral ones whose filled level lay within 0.3 eV of the conduction edge, three of 13 from there to 0.7, and seven of nine at +1 within 0.6, but none of 13 deeper forms. With electrons kept at the defect, 39 levels moved by 0.05 eV (root mean square; 4% of that gap), and 81 formation energies by 0.06, but 20 others, in which more than five atoms move over 0.5 Å, by 0.18 (15%). At the same structures, 16 r²SCAN levels differed in VASP by 0.04 eV, and 40 formation energies by 0.07 (root mean squares; 3 and 5% of the gap). From each method's conduction edge, 29 levels lay on average 0.57 eV higher in r²SCAN than in the RPA with G₀W₀'s edge, and 0.40 higher in HSE06 (19 and 14% of G₀W₀'s gap). DD-PBE0's and HISS's differed from the RPA's by 2 and 5% of it (root mean squares), though their gaps are 17% wider. Where the ionised vacancy barely stays at its site, how far it settles depends on the search. ", "lab_check": "We found no measured thermodynamic level or formation energy of this defect in an amorphous film, so those and their trends with composition are unchecked. In crystalline ZnO, each method makes the vacancy deep, with no stable +1 charge, as is observed. Its filled level's depth there was 32% (1.0 eV) less than its absorption peak's energy in HSE06, which misses our bar of 0.8 eV, and 9 to 11% less in DD-PBE0 and HISS. With no bar set, 53 neutral vacancies' filled levels in amorphous InGaZnO₄ were compared with the mean optical depths of states in two sorts of transistor, which were put down to vacancies only by comparison with DFT. On average HSE06's were 17 and 31% too shallow, DD-PBE0's 36 and 13% too deep, and HISS's within 15%. HSE06's gap of amorphous InGaZnO₄ is 21% under measured ones, and DD-PBE0's and HISS's are 8 to 9% over.", "cell": {"atoms": "In18 Ga36 Zn18 O99", "side_Å": 12.83, "film's_density_g/cm³": 5.66}, "site": "cell 3, site 106 (InGa2Zn), an O that was chosen at random, apart from its cell's others", "that_O_in_the_perfect_film": {"its_metals_(and_how_many_O_each_has)": "Ga at 1.84 Å (4 O), Ga at 2.06 Å (5 O), In at 2.10 Å (6 O), Zn at 2.25 Å (5 O)", "Bader_charge_e": -1.31, "electron's_potential_energy_over_the_mean_at_O_eV": -0.09, "atoms_within_3.5_Å_xyz": "O 0.00 0.00 0.00; Ga 1.83 -0.18 0.04; Ga -0.63 1.91 0.48; In -1.11 -0.26 -1.77; Zn -0.87 -1.75 1.11; O -2.14 1.34 -0.62; O -0.33 1.59 2.26; O 0.90 -1.79 1.97; O 2.33 0.87 1.47; O -1.96 -2.02 -0.77; O 2.49 0.33 -1.67; O 0.30 2.99 -0.67; O -2.18 -0.72 2.10; O 0.17 -1.78 -2.66; O 0.05 0.94 -3.19; O 2.89 -1.71 0.12"}, "cell's_gap_eV": {"r²SCAN": 1.67, "HSE06": 2.81, "DD-PBE0": 3.88, "HISS": 3.77, "HSE06, relaxed": 2.84}, "calculated_static_permittivity_in_the_correction": 12.2, "charges": [{"charge": "+2", "starting_structures": "29, of which 4 went to another place or bonding", "has_settled_at_another_O_site": {"its_metals_(and_how_many_O_each_has)": "Ga at 1.90 Å (4 O), In at 2.15 Å (6 O), In at 2.25 Å (5 O)", "Bader_charge_e": -1.32, "electron's_potential_energy_over_the_mean_at_O_eV": 0.44}, "from_the_chosen_site_Å": 3.01, "film's_change": {"furthest_move": "O by 2.63 Å", "move_over_0.5_Å": "1 O, 1 In and 1 Ga", "bonds_broken": "2 In–O", "bonds_made": "1 In–O and 2 Ga–O"}, "atoms_within_3.5_Å_xyz": "In 1.70 1.64 0.22; O -2.20 -0.03 1.43; Ga -0.88 -0.78 2.37; O 2.11 0.08 1.60; O 0.28 -2.05 1.69; Ga 1.96 -1.66 1.03; O 1.72 1.19 -1.88; O -2.31 0.49 -1.64; O 0.22 2.88 -0.43; In -1.28 -1.20 -2.43; O 2.66 -1.34 -0.69; Ga 2.09 -0.58 -2.30; In -1.81 2.48 -1.26; O -2.38 -2.17 -0.97; O 0.67 -1.44 -3.00; O -0.11 0.47 3.39", "formation_energy_eV": {"r²SCAN": 3.14, "HSE06": 3.27, "DD-PBE0": 4.17, "HISS": 4.15, "HSE06, relaxed": 3.33}, "of_which_the_images'_correction_in_r²SCAN_eV": 0.42, "formation_energy_at_the_chosen_site,_before_it_settles_eV": {"r²SCAN": 4.53, "HSE06": 4.91, "DD-PBE0": 5.91, "HISS": 6.18, "HSE06, relaxed": 4.97}}, {"charge": "+1", "starting_structures": "3", "trapped_electrons": {"of_the_highest_filled_level": "Ga with 3 O has 26% (and gains 0.44 e), In with 5 O has 13% (and gains 0.23 e)", "closest_of_those_metals": "Ga–In at 3.23 Å, against 3.45 in the perfect film"}, "film's_change": {"furthest_move": "Ga by 0.45 Å"}, "trapped_electrons'_Kohn–Sham_level_eV": {"r²SCAN": -0.98, "HSE06": -1.58, "DD-PBE0": -2.54, "HISS": -2.2, "HSE06, relaxed": -1.6}, "formation_energy_eV": {"r²SCAN": 4.33, "HSE06": 4.47, "DD-PBE0": 5.01, "HISS": 5.32, "HSE06, relaxed": 4.49}, "of_which_the_images'_correction_in_r²SCAN_eV": 0.12}, {"charge": "0", "starting_structures": "35", "trapped_electrons": {"of_the_highest_filled_level": "Ga with 3 O has 23% (and gains 0.69 e), In with 5 O has 16% (and gains 0.47 e)", "closest_of_those_metals": "Ga–In at 2.76 Å, against 3.45 in the perfect film"}, "film's_change": {"furthest_move": "In by 0.47 Å"}, "atoms_within_3.5_Å_xyz": "Ga 1.63 -0.24 -0.03; In -0.71 -0.29 -1.49; O -1.99 1.34 -0.53; Ga -0.77 2.29 0.59; Zn -0.99 -2.03 1.23; O -0.32 1.51 2.17; O 0.83 -1.77 1.93; O 2.26 0.84 1.38; O -1.85 -2.06 -0.68; O -2.17 -0.75 2.12; O 2.69 0.18 -1.68; O 0.29 3.15 -0.61; O 0.27 -1.84 -2.68; O 0.21 0.95 -3.12; O 2.88 -1.68 0.17", "trapped_electrons'_Kohn–Sham_level_eV": {"r²SCAN": -0.96, "HSE06": -1.61, "DD-PBE0": -2.55, "HISS": -2.18, "HSE06, relaxed": -1.65}, "formation_energy_eV": {"r²SCAN": 3.79, "HSE06": 3.62, "DD-PBE0": 3.72, "HISS": 4.11, "HSE06, relaxed": 3.61}}], "level_(+2/0)_from_the_conduction_edge_eV": {"r²SCAN": 0.33, "HSE06": 0.17, "DD-PBE0": -0.23, "HISS": -0.02, "HSE06, relaxed": 0.14}, "stable_charge_at_the_conduction_edge,_before_any_hop": {"r²SCAN": "+2", "HSE06": "+2", "DD-PBE0": "0", "HISS": "0", "HSE06, relaxed": "+2"}, "those_methods_agree_on_it": false, "levels_with_every_charge_at_the_chosen_site_eV": {"(+2/0)": {"r²SCAN": -0.37, "HSE06": -0.64, "DD-PBE0": -1.09, "HISS": -1.03, "HSE06, relaxed": -0.68}, "(+2/+1)": {"r²SCAN": -0.2, "HSE06": -0.45, "DD-PBE0": -0.9, "HISS": -0.86, "HSE06, relaxed": -0.48}, "(+1/0)": {"r²SCAN": -0.54, "HSE06": -0.84, "DD-PBE0": -1.29, "HISS": -1.21, "HSE06, relaxed": -0.88}}, "correlation_energy_U_there,_the_second_electron's_level_less_the_first's_eV": {"r²SCAN": -0.34, "HSE06": -0.4, "DD-PBE0": -0.39, "HISS": -0.36, "HSE06, relaxed": -0.4}, "note_on_the_runs": "A run of rough relaxations has up to four, with the time of all and the steps of the longest.", "run_times": ["rough r²SCAN relaxations of a search, in our DFT code, 24 runs (170 to 171 atoms): 50 to 592 s each on 8 vCPUs (AMD EPYC, Intel Xeon).", "relaxations with a learned potential, and not DFT, 2 runs (170 atoms): 7 to 8 s each on one shared H100.", "r²SCAN relaxation and single point, in our DFT code, 4 runs (170 atoms): 203 to 573 s each on 8 vCPUs (AMD EPYC).", "single points in HSE06, DD-PBE0, HISS, with the search for lower states, in our DFT code, 5 runs (170 to 171 atoms): 42 to 162 s each on one H200.", "HSE06 relaxation and single point, in our DFT code, 5 runs (170 to 171 atoms): 22 to 67 s each on one H200.", "the molecule O₂ in each method, in our DFT code (2 atoms): 88 s on one H200.", "r²SCAN force constants by finite differences, in our DFT code (171 atoms): 252 s on 8 vCPUs (AMD EPYC).", "r²SCAN relaxation and single point, in our DFT code (171 atoms): 15 s on one H200.", "single points in r²SCAN, HSE06, DD-PBE0, HISS, with the search for lower states, in our DFT code (171 atoms): 118 s on one H200.", "single points in HSE06, with the search for lower states, in our DFT code (171 atoms): 37 s on one H200."]}